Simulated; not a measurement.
{"formula": "C8H14N2O9", "space_group": "P2_1", "property": "relaxed structure and formation energy", "method": {"name": "r²SCAN+rVV10", "program": "dft", "known_error": "On molecular and organic crystals with hydrogen in our tests, none with a Hubbard U, it put 14 formation energies 0.1 eV per atom below their measured enthalpies, and made volumes 5% too small, on average. Its competing phases and elements may have used any of our builds. Put on one zero, their energies agreed within 0.13 meV per atom in nine of ten, but about one magnetic run in fifty ended in another state."}, "notes": ["The hull is built from a list of measured and predicted phases of these elements, in the same method. Most of those were relaxed by a learned potential and then loosely by DFT, which in a few left the potential's cell as it was.", "The formation energy leaves out zero-point energy, which matters with so much hydrogen, and in our tests those of compounds rich in N–H bonds lay 0.06 to 0.19 eV per atom below their measured enthalpies.", "The cohesive energy is relative to free atoms, and not to free molecules.", "An organic compound can lie far above the hull and still keep, since its bonds change only over high barriers.", "The groups are judged by their atoms' distances, and leave out bonds to metals.", "A label such as C1 counts that element's sites, in the structure's order.", "The formation energy is relative to graphite, H₂ molecules, O₂ molecules and N₂ molecules.", "Our list of phases has no other structure of this formula, so none was compared.", "In a crystal of molecules, the gap in r²SCAN+rVV10 was typically 35 to 45% narrower than by G₀W₀ in our tests."], "structure": {"cell": {"a": 5.026, "b": 9.253, "c": 11.549, "beta": 93.79}, "sites": [["C", "2a", 0.0099, -0.0054, 0.1934], ["C", "2a", 0.0429, 0.9592, 0.6903], ["C", "2a", 0.0724, 0.5, 0.0191], ["C", "2a", 0.1065, 0.3681, 0.5146], ["C", "2a", 0.1245, 0.8952, 0.5764], ["C", "2a", 0.1463, 0.9865, 0.0772], ["C", "2a", 0.2223, 0.0177, 0.2912], ["C", "2a", 0.2888, 0.992, 0.7677], ["H", "2a", 0.0711, 0.5569, 0.3298], ["H", "2a", 0.0778, 0.3815, 0.2651], ["H", "2a", 0.0897, 0.391, 0.7929], ["H", "2a", 0.214, 0.7037, 0.6696], ["H", "2a", 0.2271, 0.6892, 0.5264], ["H", "2a", 0.2427, 0.8811, 0.0713], ["H", "2a", 0.2577, 0.9707, 0.5358], ["H", "2a", 0.2518, 0.1816, 0.0355], ["H", "2a", 0.3296, 0.598, 0.8519], ["H", "2a", 0.3962, 0.4061, 0.0865], ["H", "2a", 0.3249, 0.1916, 0.6979], ["H", "2a", 0.4747, 0.7682, 0.6044], ["H", "2a", 0.4232, 0.6403, 0.1949], ["H", "2a", 0.471, 0.4338, 0.6261], ["O", "2a", 0.0959, 0.6077, 0.0801], ["O", "2a", 0.0842, 0.2647, 0.5819], ["O", "2a", 0.1652, 0.613, 0.8031], ["O", "2a", 0.2356, 0.3898, 0.0238], ["O", "2a", 0.2224, 0.1239, 0.3543], ["O", "2a", 0.2971, 0.4583, 0.5177], ["O", "2a", 0.3394, 0.0954, 0.0683], ["O", "2a", 0.4006, 0.9146, 0.3007], ["O", "2a", 0.3776, 0.8955, 0.8357], ["N", "2a", 0.2722, 0.7569, 0.5958], ["N", "2a", 0.4065, 0.1183, 0.7559]], "relaxed_in": "r²SCAN+rVV10", "before_relaxation": {"source": "a measured one from the Crystallography Open Database", "space_group": "P2_1", "cell": {"a": 5.086, "b": 9.672, "c": 11.834, "beta": 95.31}, "sites": [["C", "2a", 0.0159, 0, 0.1865], ["C", "2a", 0.0585, 0.9591, 0.6784], ["C", "2a", 0.0686, 0.5022, 0.0232], ["C", "2a", 0.1013, 0.363, 0.5193], ["C", "2a", 0.1313, 0.8858, 0.5707], ["C", "2a", 0.146, 0.9916, 0.075], ["C", "2a", 0.2309, 0.0194, 0.2842], ["C", "2a", 0.3046, 0.9899, 0.7553], ["H", "2a", 0.0336, 0.5446, 0.342], ["H", "2a", 0.0585, 0.4008, 0.2822], ["H", "2a", 0.0827, 0.4148, 0.8023], ["H", "2a", 0.1824, 0.7114, 0.657], ["H", "2a", 0.2259, 0.6925, 0.5383], ["H", "2a", 0.2333, 0.9016, 0.0712], ["H", "2a", 0.2622, 0.9429, 0.5367], ["H", "2a", 0.2635, 0.1699, 0.0478], ["H", "2a", 0.2864, 0.6021, 0.8538], ["H", "2a", 0.3336, 0.4024, 0.0843], ["H", "2a", 0.3378, 0.1752, 0.707], ["H", "2a", 0.427, 0.7586, 0.6153], ["H", "2a", 0.4422, 0.6305, 0.2091], ["H", "2a", 0.4951, 0.4314, 0.6495], ["O", "2a", 0.089, 0.6015, 0.0849], ["O", "2a", 0.0946, 0.2612, 0.5798], ["O", "2a", 0.1533, 0.6151, 0.8105], ["O", "2a", 0.2244, 0.3946, 0.0292], ["O", "2a", 0.2364, 0.1197, 0.3463], ["O", "2a", 0.2732, 0.4586, 0.5295], ["O", "2a", 0.3377, 0.0974, 0.0676], ["O", "2a", 0.401, 0.9185, 0.2943], ["O", "2a", 0.4043, 0.8954, 0.8168], ["N", "2a", 0.254, 0.7482, 0.5981], ["N", "2a", 0.4124, 0.1126, 0.7505]]}}, "values": {"formation_energy_eV_per_atom": -0.71, "energy_above_hull_meV_per_atom": 132, "cohesive_energy_eV_per_atom": 4.64, "band_gap_eV": 4.81, "gap_is_direct": false, "least_direct_gap_eV": 4.93, "density_g_per_cm3": 1.75, "volume_Å3_per_atom": 8.12, "magnetic_order": "none", "covalent_groups_of_non_metals_per_formula_unit": {"C4H6O6": 1, "C4H8N2O3": 1}, "dimensions_of_bonding": 0, "is_polar": true, "nearest_neighbours_Å": {"H–O": 0.98, "H–N": 1.02, "C–H": 1.09, "C–O": 1.22}, "neighbours": {"C1 and C6": "1 H at 1.09 to 1.10 Å, 1 O at 1.41 Å and 2 C at 1.52 to 1.55 Å", "C2": "2 H at 1.09 Å (110° apart) and 2 C at 1.51 and 1.52 Å (C–C–C 109°)", "C3, C4 and C7": "2 O at 1.22 to 1.31 Å (124 to 126° apart) and 1 C at 1.52 to 1.53 Å", "C5": "1 H at 1.09 Å, 1 N at 1.49 Å and 2 C at 1.52 and 1.53 Å", "C8": "1 O at 1.25 Å, 1 N at 1.32 Å (O–C–N 124°) and 1 C at 1.51 Å", "H1, H2, H3, H6 and H7": "1 C at 1.09 to 1.10 Å", "H4 and H11": "1 N at 1.02 to 1.04 Å, facing 1 O at 1.79 to 1.87 Å (N–H···O 157 to 172°)", "H5, H12 and H13": "1 N at 1.02 to 1.03 Å, facing 1 O at 2.06 to 2.07 Å (N–H···O 113 to 159°)", "H8 and H9": "1 O at 0.98 Å, facing 1 O at 1.85 to 1.93 Å (O–H···O 149 to 171°)", "H10": "2 O at 1.06 and 1.41 Å (167° apart)", "H14": "1 O at 1.04 Å, facing 1 O at 1.50 Å (O–H···O 177°)", "O1, O2, O5 and O6": "1 C at 1.22 to 1.27 Å", "O3, O4, O7 and O8": "1 H at 0.98 to 1.06 Å and 1 C at 1.31 to 1.41 Å", "O9": "1 C at 1.25 Å and 1 H at 1.41 Å", "N1": "3 H (1 at 1.02, 1 at 1.03 and 1 at 1.04 Å) and 1 C at 1.49 Å", "N2": "2 H at 1.02 Å (121° apart) and 1 C at 1.32 Å"}, "lowest_mixture_of_other_formulas": [{"formula": "NH4HCO3", "space_group": "Pccn", "share_of_atoms": 0.606, "formation_energy_eV_per_atom": -0.965, "structure_is_from": "the Materials Project"}, {"formula": "H2O", "space_group": "R-3", "share_of_atoms": 0.182, "formation_energy_eV_per_atom": -1.067, "structure_is_from": "the Materials Project"}, {"formula": "C", "share_of_atoms": 0.167}, {"formula": "CO2", "space_group": "Pa-3", "share_of_atoms": 0.045, "formation_energy_eV_per_atom": -1.384, "structure_is_from": "the Materials Project"}], "energy_above_that_mixture_meV_per_atom": 132}, "measured": ["Measured at an unlisted temperature: a = 5.086 Å, b = 9.672 Å, c = 11.834 Å and β = 95.31° (Natarajan et al., Acta Crystallographica E, 2010; COD 2227303). The relaxed volume is 7.5% smaller. In the measured cell, the relaxed fractional coordinates put the farthest atom 0.32 Å from its measured place."], "notes_on_the_results": {"notes": ["DFT reaches this structure both by itself and after a learned potential has taken the relaxation's first steps. No distortion of lower symmetry was looked for, except any that an order of spins or orbitals brings, so the crystal may be unstable against one.", "Its volume ends 8% smaller than in the measured structure from which it began. The calculation leaves out thermal and zero-point expansion.", "The strongest bonds, judged by their lengths, form separate C₈H₁₄O₉N₂ groups, and the shortest contact between those is H–O at 1.50 Å. Between atoms other than H it is O–O at 2.54 Å.", "No moments survive from a start with parallel spins.", "The band gap is indirect, from Γ to a point near k = (0.42, 0, 0.18). The least direct gap lies at a point near k = (0.29, 0, −0.5). Here k is in the reciprocal axes of the conventional cell."]}, "run_times": {"relaxation_and_ground_state": ["The learned potential PET-MAD, first guess at the structure, which DFT may not use (66 atoms): 52 s on 4 vCPUs (AMD EPYC).", "r²SCAN+rVV10 single point, 2 runs (66 atoms, 16 k-points, spin-polarised): 15 to 16 s each on 16 vCPUs (AMD EPYC).", "r²SCAN+rVV10 relaxation, 4 runs (66 atoms): from 13 s (16 k-points, 6 steps) to 45 s (16 k-points, 15 steps) on 16 vCPUs, summing to 2.1 min.", "r²SCAN+rVV10 single point with band energies, 2 runs (66 atoms, 20 k-points): 18 s (bands at 25 k-points) and 32 s (bands at 55 k-points) on 16 vCPUs (AMD EPYC).", "Together these used 58 vCPU-minutes."]}}